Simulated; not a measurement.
{"formula": "CuBr", "space_group": "F-43m", "property": "relaxed structure and ground state", "method": {"name": "vdW-DF3-opt2", "program": "VASP 6.6.1", "in_general": "The crystal is relaxed with density functional theory in VASP, a plane-wave PAW code, using vdW-DF3-opt2, a nonlocal van der Waals functional, with spin. DFT starts from a learned potential's guess (PET-MAD or PET-OMat) where that lies near the starting structure, and from the starting structure too where the guess goes far. A few collinear magnetic orders are tried wherever a moment survives, and the relaxation keeps the starting symmetry unless such an order lowers it. All this is at 0 K, for perfectly ordered crystals, without zero-point energy, spin–orbit coupling or a Hubbard U. VASP gives the energies, forces and stresses, and our own optimiser moves the atoms and the cell, with the stress corrected for the finite cutoff."}, "values": {"volume_Å3_per_atom": 22.67, "density_g_per_cm3": 5.25, "formation_energy_eV_per_atom": -0.243, "band_gap_eV": 0.4, "least_direct_gap_eV": 0.4, "magnetic_order": "none"}, "structure": {"cell": {"a": 5.661}, "sites": [["Cu", "4a", 0, 0, 0], ["Br", "4c", 0.25, 0.25, 0.25]], "relaxed_in": "vdW-DF3-opt2", "starting_structure": "a measured one from the Crystallography Open Database", "before_relaxation": {"space_group": "F-43m", "cell": {"a": 5.695}, "sites": [["Cu", "4a", 0, 0, 0], ["Br", "4c", 0.25, 0.25, 0.25]]}}, "measured": ["Measured at an unlisted temperature: a = 5.695 Å (Hull and Keen, Physical Review B, 1994; COD 9013929). The relaxed volume is 1.8% smaller."], "notes_on_the_results": {"notes": ["Relaxed CuBr: space group F-43m, 2 atoms in the primitive cell, 22.67 Å³ per atom, 5.25 g/cm³", "Neighbours: Cu has 4 Br at 2.45 Å [CuBr₄ tetrahedron]. Br has 4 Cu at 2.45 Å.", "Formation energy: −0.243 eV per atom, from fcc Cu (space group Fm-3m) and solid Br₂ (space group Cmce).", "Magnetism: no moments. No lower state came from starting with parallel or opposed spins.", "Band gap (vdW-DF3-opt2): 0.40 eV, direct, at Γ."]}, "run_times": {"this_calculation": ["VASP, vdW-DF3-opt2 single point, 5 runs: from 7 s (2 atoms, 432 k-points) to 26 s (4 atoms, 108 k-points, spin-polarised, light settings) on 16 vCPUs (AMD EPYC), summing to 62 s.", "The learned potential PET-OMat, finite-difference Hessian to precondition DFT's relaxation (2 atoms): 11 s on 4 vCPUs (AMD EPYC).", "VASP, vdW-DF3-opt2 relaxation (2 atoms, 6×6×6 k-mesh, 3 steps): 21 s on 16 vCPUs (AMD EPYC).", "VASP, vdW-DF3-opt2 single point with band energies (2 atoms, 432 k-points, bands at 98 k-points): 25 s on 16 vCPUs (AMD EPYC).", "Together these used 30 vCPU-minutes."]}}